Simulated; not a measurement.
{"formula": "Li2SiF6", "space_group": "P321", "property": "spin–orbit splittings at the band edges", "method": {"name": "r²SCAN with spin–orbit coupling", "program": "dft", "known_error": "In our tests on 11 semiconductors with no atom heavier than tellurium, r²SCAN's split-off energies were typically 5% under the measured ones (in Carrier and Wei, arXiv:cond-mat/0403409), while its gaps are usually too narrow, and its spin splittings have had only one test against measurement (Sakano et al., arXiv:1205.3005)."}, "notes": ["The bands, and so the gap, were made self-consistent with spin–orbit coupling, with no atom moved.", "The remaining notes are on the crystal's structure and ground state.", "The gap of a halide in r²SCAN is typically 25 to 35% too narrow, by our tests."], "values": {"r²SCAN_gap_without_the_coupling_eV": 9.58, "r²SCAN_gap_with_the_coupling_eV": 9.58, "valence_top_at": "Γ", "conduction_bottom_at": "Γ", "valence_spin_splitting_meV": 0, "valence_spin_splitting_coefficient_α_eV_Å": "under 0.05", "conduction_spin_splitting_meV": 0, "conduction_spin_splitting_coefficient_α_eV_Å": "under 0.05"}, "structure": {"cell": {"a": 8.164, "c": 4.505}, "sites": [["Li", "3e", 0.3681, 0, 0], ["Li", "3f", 0.7028, 0, 0.5], ["Si", "1a", 0, 0, 0], ["Si", "2d", "1/3", "2/3", 0.5114], ["F", "6g", 0.0943, 0.197, 0.7869], ["F", "6g", 0.1372, 0.5823, 0.7261], ["F", "6g", 0.2261, 0.4697, 0.2972]], "relaxed_in": "r²SCAN", "starting_structure": "a calculated one from the Materials Project"}, "ground_state": {"method": "r²SCAN", "program": "dft", "energy_above_hull_meV_per_atom": 0, "magnetic_order": "none"}, "notes_on_the_results": {"notes": ["Without the coupling, neither edge is a threefold level that lies clear of the other bands, so no split-off energy is given.", "Spins at the valence edge: the band's two branches lie within 1 meV of each other. Near Γ they have no splitting that is linear in k, or one with a coefficient under 0.05 eV Å. The fit gives about 0.010, which is too small to be resolved here.", "Spins at the conduction edge: the band's two branches lie within 1 meV of each other. Near Γ they have no splitting that is linear in k, or one with a coefficient under 0.05 eV Å."]}, "run_times": {"this_property": ["r²SCAN+SOC single point with band energies (27 atoms, 36 k-points, with a search for the band edges over many further k-points): 49 s on 16 vCPUs (AMD EPYC)."]}}